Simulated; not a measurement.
{"formula": "RbNbO(AsO4)Cl", "space_group": "P4/nmm", "property": "elastic stiffness", "method": {"name": "r²SCAN, from the stresses under strains of about 1% with the atoms relaxed, at 0 K", "program": "dft", "known_error": "In our tests of r²SCAN on semiconductors and insulators without moments, the bulk modulus was typically 6% from the measured one (167 crystals), and the shear modulus 4%, mostly too high (57)."}, "notes": ["The constants are the independent ones, in Voigt's notation, with x along a and y in the plane of a and b.", "The remaining notes are on the crystal's structure and ground state.", "In a wide-gap oxide of Ti, V, Nb, Ta, Mo or W, the gap in r²SCAN is typically 0 to 15% below the measured edge of absorption, by our tests."], "caution": "Some of these results are doubtful; see the notes after them.", "values": {"bulk_modulus_GPa": null, "shear_modulus_GPa": null, "young_modulus_GPa": null, "poisson_ratio": null, "elastically_stable": null, "elastic_constants_GPa": {"C11": 164, "C12": 26.4, "C13": 9.2, "C33": 38.1, "C44": 0.3, "C66": 23.1}, "density_g_per_cm3": 3.53}, "structure": {"origin_choice": 2, "cell": {"a": 6.685, "c": 7.773}, "sites": [["Rb", "2a", 0.75, 0.25, 0], ["Nb", "2c", 0.25, 0.25, 0.4003], ["As", "2b", 0.75, 0.25, 0.5], ["O", "2c", 0.25, 0.25, 0.6199], ["O", "8i", 0.25, 0.5523, 0.3658], ["Cl", "2c", 0.25, 0.25, 0.0556]], "relaxed_in": "r²SCAN", "starting_structure": "a calculated one from the Materials Project"}, "ground_state": {"method": "r²SCAN", "program": "dft", "energy_above_hull_meV_per_atom": 10, "magnetic_order": "none"}, "notes_on_the_results": {"notes": ["Hill's mean would give a bulk modulus of 40.7 GPa and a shear modulus of 13.5 GPa. Those may be far off, and don't count as results, since the strain ε₄ costs too little to tell whether the crystal is mechanically stable."]}, "run_times": {"this_property": ["r²SCAN relaxation in a fixed cell for the elastic constants, 5 runs (18 atoms, 54 k-points): from 12 s (3 steps) to 20 s (8 steps) on 16 vCPUs (AMD EPYC), summing to 87 s."]}}